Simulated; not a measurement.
{"material": "amorphous Sn₅₄Zn₂₃Zr₁₄W₉ oxide", "nominal_atomic_percent": {"O": 65.03, "Sn": 18.88, "W": 3.15, "Zn": 8.04, "Zr": 4.9}, "how_its_cells_were_made": "The learned potential PET-MAD-S 1.6 cooled 6 melts of about 100 atoms (starting temperature 3400 to 3800 K) at 74 to 84 K/ps, with its pressure corrected to DFT's, to 45% of their starting temperature, and then to 300 K in a few ps. VASP, in r²SCAN+rVV10 without spin, then relaxed each glass's atoms and volume at 0 K. Springs kept the hot anions from pairing. So fast a quench leaves more disorder than a real glass has, and the composition may really crystallise or unmix.", "cell": "Number 3 of 6. One cell's values scatter about the glass's.", "atoms_in_the_cell": {"O": 65, "Sn": 19, "W": 3, "Zn": 8, "Zr": 5}, "structure": {"method": "A learned potential's quench, last relaxed in r²SCAN+rVV10 by our DFT code.", "cubic_cell_side_angstrom": 10.85, "positions_angstrom": {"O": [[9.65, 1.4, 4.08], [0.96, 1.24, 9.76], [8.97, 4.54, 8.97], [6.64, 3.62, 0.02], [5.58, 5.67, 5.47], [7.07, 2.0, 7.94], [4.02, 3.07, 5.65], [6.45, 7.32, 1.14], [8.21, 8.53, 6.22], [2.64, 7.45, 6.62], [4.96, 7.69, 8.33], [0.01, 10.13, 5.22], [10.74, 4.13, 0.02], [3.57, 4.97, 8.03], [1.6, 1.73, 7.09], [7.31, 1.52, 3.08], [3.47, 3.55, 10.8], [0.44, 5.54, 3.65], [4.79, 1.01, 1.84], [10.71, 10.78, 2.04], [0.77, 9.02, 10.7], [1.71, 1.97, 1.44], [8.8, 1.82, 9.73], [5.02, 8.48, 5.84], [6.64, 7.54, 3.81], [7.7, 7.46, 9.41], [0.86, 3.26, 5.11], [4.04, 2.39, 8.35], [9.46, 3.06, 6.35], [6.05, 4.79, 3.04], [1.86, 9.74, 7.78], [0.5, 5.1, 7.0], [8.53, 5.18, 1.23], [2.47, 9.96, 1.87], [2.73, 5.24, 5.49], [9.48, 0.55, 7.19], [5.14, 5.77, 10.54], [8.39, 5.62, 6.33], [9.3, 2.18, 1.4], [1.83, 6.5, 9.48], [0.12, 7.42, 5.76], [6.71, 3.21, 5.71], [8.5, 9.82, 3.63], [6.97, 10.35, 8.01], [0.4, 8.19, 3.25], [1.75, 6.61, 1.57], [3.28, 3.69, 2.89], [5.42, 9.5, 2.65], [2.63, 9.02, 4.54], [3.63, 6.59, 3.6], [1.67, 0.96, 4.32], [5.9, 0.4, 5.32], [8.74, 4.37, 4.01], [5.84, 9.63, 10.61], [10.2, 7.3, 8.5], [9.23, 10.03, 9.58], [1.39, 3.82, 8.82], [10.61, 6.66, 0.09], [4.07, 0.17, 7.18], [9.05, 8.12, 1.37], [3.13, 0.1, 10.37], [9.0, 6.92, 3.76], [7.93, 10.52, 1.32], [3.59, 8.16, 0.12], [6.16, 4.75, 8.06]], "Sn": [[7.82, 3.83, 7.36], [5.77, 7.73, 10.09], [4.84, 4.06, 9.4], [7.37, 5.8, 4.46], [10.18, 6.51, 2.15], [9.62, 8.59, 4.82], [1.51, 3.05, 10.62], [2.61, 0.71, 8.5], [1.26, 0.1, 0.56], [4.27, 4.69, 4.23], [10.27, 4.73, 5.32], [3.33, 9.36, 6.41], [7.35, 8.73, 2.32], [8.75, 3.52, 10.81], [4.37, 10.13, 0.95], [0.02, 5.35, 9.02], [6.49, 5.3, 1.17], [1.22, 10.07, 3.52], [9.41, 8.18, 10.24]], "W": [[8.86, 0.77, 2.42], [1.9, 7.53, 0.09], [8.36, 0.47, 8.55]], "Zn": [[8.08, 2.61, 4.54], [3.92, 2.57, 1.51], [0.82, 8.09, 7.45], [4.78, 8.08, 3.89], [5.66, 0.53, 3.46], [8.36, 7.19, 7.57], [1.79, 2.65, 3.46], [6.61, 9.59, 6.17]], "Zr": [[4.43, 6.41, 6.98], [2.27, 3.73, 6.89], [5.37, 1.85, 6.61], [0.02, 1.35, 5.74], [1.83, 6.93, 4.54]]}}, "density": {"method": "The volume that VASP's r²SCAN+rVV10 gave after the learned potential's quench.", "known_error": "It was 4% from the measured density (root mean square) in 45 oxide glasses and dense films.", "g_per_cm3": 6.27}, "thermal_conductivity": {"method": "Calculated by the harmonic theory of Allen and Feldman, in r²SCAN+rVV10 without spin, by our plane-wave PAW DFT code. That relaxed the cell's atoms again at its volume, to 0.003 eV/Å, and found its force constants by perturbation theory, at 500 eV and Γ. They were interpolated to 4×4×4 wavevectors, with the long-ranged forces of the Born charges. A mode's diffusivity sums its couplings to the others by the heat flux, and we gave that sum's delta function a Gaussian's standard deviation of 1.1 meV, which is four spacings of the lower half of the modes. The modes have Bose–Einstein statistics, and the structure is frozen at every temperature. Anharmonicity, the long free paths of sound waves, any electrons' heat and a film's interfaces are left out.", "known_error": "It usually reads low, and it failed its check on films. For about 55 bulk oxide glasses at room temperature, it gave a median 0.8 of the measured value, and 0.65 to 1.1 for eight in ten. About a quarter of those were measured as diffusivities, which we multiplied by our own heat capacities. For 19 oxide and nitride films the median was 0.8 too, but that range was 0.5 to 1.6, and it predicted the changes between one laboratory's films no better than assuming none. In–Zn and In–Ga–Zn oxides read 0.45 to 0.75, and no oxide of Hf or Zr could be checked. Other temperatures are nearly unchecked, and the cold values can be much lower still, as Si₃N₄'s was at 100 K.", "at_300_k_w_per_m_k": 0.764, "along_x_y_and_z_at_300_k_w_per_m_k": [0.735, 0.795, 0.763], "by_temperature_w_per_m_k": {"100 K": 0.402, "150 K": 0.544, "200 K": 0.644, "250 K": 0.714, "300 K": 0.764, "400 K": 0.826, "500 K": 0.86, "600 K": 0.88}}, "dielectric_response": {"method": "Perturbation theory in r²SCAN+rVV10 by our DFT code, on a shifted 2×2×2 mesh, with the ions' part from the harmonic modes at Γ. One soft mode can dominate that part in a cell.", "known_error": "These weren't themselves checked against measurements. In 356 oxide cells both constants were a median 2% above those of a method in VASP, whose static constant erred by about 25% against measured oxides. That one was 1.6 to 1.8 times too high for five of nine films with much La or Zr, and only 0.4 to 0.6 of the four highest measured constants, those of Nb₂O₅, SrTa₂O₆, LaLuO₃ and a bismuth borate.", "electronic_dielectric_constant": 4.24, "static_dielectric_constant": 17.6, "mean_born_charges_e": {"O": -2.14, "Sn": 4.18, "W": 5.6, "Zn": 2.16, "Zr": 5.13}}, "run_times": ["r²SCAN+rVV10 relaxation, perturbation theory with a field and Allen–Feldman sums in our DFT code (100 atoms): 644 s on 16 vCPUs (AMD EPYC)."]}